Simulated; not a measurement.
{"property": "hyperfine couplings of a paramagnetic defect, as ESR and ENDOR would see them", "host": "bixbyite Y₂O₃", "formula": "Y2O3", "defect": "F on a site of O next to F on a site of O", "symbol": "F_O–F_O", "charge": 1, "spin_S": "1/2", "method": "Every coupling is calculated by DFT, and not measured, in the plane-wave PAW program VASP 6.6.1 (a patched build), with the tensors as in Szász, Hornos, Marsman and Gali (Phys. Rev. B 88, 075202). Each is under its method's name: the screened hybrid HSE06; DD-PBE0, an unscreened hybrid with a share of 1/ε∞ = 0.267 of exact exchange (with ε∞ from r²SCAN in our DFT code); the meta-GGA r²SCAN; or the GGA PBEsol. With less exact exchange a trapped carrier tends to spread further. The cell has 160 sites, on r²SCAN's lattice from our DFT code, with the Γ point alone, a cutoff of 400 eV and the PAW files F, O and Y_sv. The starting structure and the spin came from an earlier search over sites, shapes and spins, in r²SCAN and HSE06 in our DFT code. HSE06 relaxed it at that spin, aiming at forces under 0.05 eV/Å. Each method was then made self-consistent at that one structure and spin, from HSE06's orbitals. The contact term includes VASP's perturbative term for the core's polarisation at F and O, which VASP finds with a GGA's potential in every method. It leaves out the frozen core's polarisation at Y. The calculation is scalar-relativistic, with no spin–orbit coupling, and so has no g shift and no orbital term. It has no vibrations either. Nuclear spins, moments and abundances are from EasySpin's table, after Stone (IAEA INDC(NDS)-0658 and 0650).", "lab_check": "Couplings of a host's own d metal, or of a guest like it, with spin in its d shell are hardly checked, and may be as poor as those of other transition metals. For transition-metal guests' own nuclei, the method missed its check against 28 measured couplings: HSE06's median error in a coupling's size was 39%, with 8 within 30%. DD-PBE0's was 39%, r²SCAN's 51% and PBEsol's 48%. Even the 16 d³ and d⁵ ions of V to Fe, which have little orbital moment, were all too small in size in HSE06, by 30 to 57%. The 5 d⁷ and d⁸ ions of Co, Ni and Cu, whose orbital term is left out, were all too large, by 15 to 216%. For nuclei other than transition-metal guests' own, the method passed its check against 73 measured couplings of 45 centres: HSE06's median error in a coupling's size was 7%, with 65 within 30%. DD-PBE0's was 7%, r²SCAN's 10% and PBEsol's 19%. HSE06's median error in 16 measured quadrupole couplings' sizes was 8%, and 58 of 71 centres had the point group of their source's model. Signs weren't checked, and many of the measured values were read from abstracts or from others' tables. Another 8 measured centres have no finished calculation.", "known_error": "In tests in HSE06 on a few centres, the largest coupling of the atom with the most spin changed by up to 7% in a cell twice as large (5 centres, in SiC, AlN, Si₃N₄ and HfO₂), by up to 3% with a higher cutoff and finer grids (9 centres), and by under 1% when relaxed further (10). In the first two of those tests, weaker couplings changed by up to 11% and 6%. All of those were at the Γ point. For five more centres in smaller cells of InGaZnO₄, In₂O₃ and ZnO, three of them at a mean-value point, the higher cutoff and finer grids changed none by over 4%. In narrower gaps the spin reaches further, and the errors are larger: for Se⁺ in Si, in PBEsol, 512 sites on a mesh changed the nearest Si's coupling by about 20%, and a weaker one by over a factor of two. Each PAW file was tested on a few small radicals or free ions, against all-electron X2C in PySCF in the same functional, with the coupling's operator by our own code. Each isotope below has VASP's error in a for the worst test with s-like spin, and for the worst with pure p or d spin, whose a comes from polarisation alone, where there was such a test. Those errors are percentages of the all-electron HSE06 value, and a positive one lies on the side away from zero. With p or d spin, much of r²SCAN's and PBEsol's difference from HSE06 in a is this error in the core's treatment, so b and the atoms' spins compare the functionals more fairly. The field gradients weren't tested in that way. Quadrupole couplings of B, Zn, Ga, Ge and In may be somewhat off. Searching 61 defects again, with three times the random moves, found a lower state at 7 of their 183 stable charges (4%).", "definitions": "Couplings are for H = S·A·I, with the state's whole spin S, and include the sign of the isotope's magnetic moment. The isotropic part a is the contact term. The axial part b is half of the dipolar principal value of largest size, so an axial tensor has a + 2b along its axis and a − b across it. At g = 2, 28.0 MHz splits a line by 1 mT. Vzz is the electric field gradient's principal value of largest size, and η is |Vxx − Vyy|/|Vzz|. In the methods other than HSE06, b and Vzz are from the principal values whose axes lie nearest to HSE06's. An atom's spin is the net spin, in electrons, of all the space that is nearer to it than to any other atom, so a vacancy's is shared among its neighbours. The parts by angular momentum are those within its PAW sphere, which misses much of a diffuse orbital and can take in some of a neighbour's. Places are in Å from the defect's middle. They and the axes are in the Cartesian frame of the primitive cell below. A small v is a vacancy.", "notes": ["In the search this charge was never the lowest, at any Fermi level in the gap, so it would be seen only out of equilibrium, as after light or irradiation.", "Spin lies in the d shell of Y. Except in high-spin d⁵ and octahedral d³, the missing orbital term can change its couplings by up to a factor of three, or even their sign."], "structure_in_HSE06": {"in_words": "One F lies on a 4-fold site of O, with 4 Y at 2.29 to 2.42 Å and 3 O at 2.79 to 2.89 Å. One F lies on a 4-fold site of O, with 4 Y at 2.28 to 2.49 Å and 3 O at 2.79 to 2.87 Å. Those two atoms are 4.03 Å apart.", "atoms_as_element_x_y_z_spin": ["F -1.53 1.29 -0.24 0.09", "F 1.53 -1.29 0.24 0.09", "Y 3.00 -2.77 1.17 0.00", "Y -2.49 2.76 1.22 0.00", "Y 0.18 0.34 1.18 0.15", "Y -2.40 -0.14 -1.90 0.14", "Y 2.93 0.03 -1.22 0.00", "Y -0.08 2.69 -1.57 0.00", "Y 0.49 -2.67 -1.55 0.13", "O -0.93 3.99 0.08 0.00", "O 4.24 -1.62 -0.37 0.00", "O -1.05 1.60 2.55 0.00", "O 1.83 -4.09 -0.25 0.00", "O 1.43 1.52 -0.35 0.02", "O -0.93 1.24 -3.06 0.01", "O 1.81 -1.19 -2.73 0.01", "O -0.88 -1.26 2.24 0.05", "O -3.51 -1.14 -0.26 0.04"]}, "spin_on_all_atoms_by_element": {"HSE06": {"F": 0.19, "O": 0.29, "Y": 0.53}, "DD-PBE0": {"F": 0.19, "O": 0.29, "Y": 0.53}, "r²SCAN": {"F": 0.18, "O": 0.29, "Y": 0.53}, "PBEsol": {"F": 0.17, "O": 0.31, "Y": 0.52}}, "isotopes": {"¹⁹F": {"I": "1/2", "γ/2π_MHz/T": 40.078, "natural_abundance_percent": 100.0, "tests_on_radicals": {"with s-like spin": {"all_electron_a_in_HSE06_MHz": 999, "VASP's_error_percent": {"HSE06": -1, "r²SCAN": 7, "PBEsol": 0}}, "with pure p spin": {"all_electron_a_in_HSE06_MHz": 153, "VASP's_error_percent": {"HSE06": 32, "r²SCAN": 205, "PBEsol": 59}}, "VASP's_error_in_b_in_HSE06_percent": 1}}, "⁸⁹Y": {"I": "1/2", "γ/2π_MHz/T": -2.095, "natural_abundance_percent": 100.0, "tests_on_radicals": {"with pure d spin": "none", "with s-like spin": {"all_electron_a_in_HSE06_MHz": -782, "VASP's_error_percent": {"HSE06": 3, "r²SCAN": 4, "PBEsol": 3}}, "VASP's_error_in_b_in_HSE06_percent": 8}}, "¹⁷O": {"I": "5/2", "γ/2π_MHz/T": -5.774, "Q_barn": -0.0256, "natural_abundance_percent": 0.038, "tests_on_radicals": {"with s-like spin": {"all_electron_a_in_HSE06_MHz": -275, "VASP's_error_percent": {"HSE06": 3, "r²SCAN": 15, "PBEsol": 6}}, "with pure p spin": {"all_electron_a_in_HSE06_MHz": -58.8, "VASP's_error_percent": {"HSE06": 5, "r²SCAN": 69, "PBEsol": 19}}, "VASP's_error_in_b_in_HSE06_percent": 2}}}, "about_the_shells": "No symmetry was imposed on the runs. The approximate point group has those of the crystal's operations that keep the nearby atoms within 0.07 Å (0.2 Å in a flexible network, if its bonds match), and the main spins and their couplings within 15%, in HSE06 or on a mesh if one was run. Spins and tensors are averaged over it, since the supercell and its k-point often have less symmetry than the defect. Where they split like nuclei by more than that, the group found is too low. A shell is the nuclei of one element that lie about as far from the defect's middle and whose principal values match within about 5% of the largest, by symmetry or by chance. Its values are their mean, and its place, neighbours and axis are those of one of them. Only the defect's own atoms, those with the most spin and the most strongly coupled are given, and none that lies nearly as close to the defect's image in the next cell. The values are for one frozen structure, whose spin can be gathered on fewer atoms than ESR finds. A real centre that hops or tunnels between like distortions shows their average, and one on another of the host's sites may differ.", "approximate_point_group": "C1", "shells": [{"nucleus": "¹⁹F", "count": 1, "role": "the defect's own", "place_Å": "1.53 -1.29 0.24", "from_the_nearest_atom_with_the_most_spin_Å": 2.32, "neighbours": "4 Y at 2.28 to 2.49 Å", "spin_on_each_atom": {"HSE06": 0.095, "DD-PBE0": 0.096, "r²SCAN": 0.091, "PBEsol": 0.085}, "spin_in_its_sphere_in_HSE06": {"s": 0.002, "p": 0.01}, "isotropic_a_MHz": {"HSE06": 224, "DD-PBE0": 227, "r²SCAN": 226, "PBEsol": 220}, "core's_part_of_a_in_HSE06_MHz": -14.2, "axial_b_MHz": {"HSE06": 27.6, "DD-PBE0": 28.0, "r²SCAN": 30.2, "PBEsol": 22.9}, "principal_values_in_HSE06_MHz": [279, 198, 195], "axis_of_b_in_HSE06": "0.90 -0.09 0.42"}, {"nucleus": "¹⁹F", "count": 1, "role": "the defect's own", "place_Å": "-1.53 1.29 -0.24", "from_the_nearest_atom_with_the_most_spin_Å": 2.42, "neighbours": "4 Y at 2.29 to 2.42 Å", "spin_on_each_atom": {"HSE06": 0.092, "DD-PBE0": 0.093, "r²SCAN": 0.089, "PBEsol": 0.083}, "spin_in_its_sphere_in_HSE06": {"s": 0.002, "p": 0.01}, "isotropic_a_MHz": {"HSE06": 200, "DD-PBE0": 204, "r²SCAN": 202, "PBEsol": 192}, "core's_part_of_a_in_HSE06_MHz": -14.0, "axial_b_MHz": {"HSE06": 26.9, "DD-PBE0": 27.3, "r²SCAN": 29.6, "PBEsol": 22.3}, "principal_values_in_HSE06_MHz": [254, 175, 172], "axis_of_b_in_HSE06": "-0.39 0.91 0.14"}, {"nucleus": "⁸⁹Y", "count": 1, "role": "the one with the most spin in HSE06", "place_Å": "0.18 0.34 1.18", "neighbours": "4 O at 2.19 to 2.30 Å and 2 F at 2.32 to 2.42 Å", "spin_on_each_atom": {"HSE06": 0.147, "DD-PBE0": 0.147, "r²SCAN": 0.146, "PBEsol": 0.133}, "spin_in_its_sphere_in_HSE06": {"s": 0.01, "p": 0.032, "d": 0.064, "f": 0.004}, "isotropic_a_MHz": {"HSE06": -43.8, "DD-PBE0": -44.3, "r²SCAN": -43.3, "PBEsol": -44.9}, "axial_b_MHz": {"HSE06": -4.2, "DD-PBE0": -4.28, "r²SCAN": -4.59, "PBEsol": -3.69}, "principal_values_in_HSE06_MHz": [-52.2, -39.9, -39.3], "axis_of_b_in_HSE06": "0.42 0.49 0.77"}, {"nucleus": "⁸⁹Y", "count": 2, "place_Å": "0.49 -2.67 -1.55", "from_the_nearest_atom_with_the_most_spin_Å": 4.07, "neighbours": "5 O at 2.21 to 2.35 Å and 1 F at 2.49 Å", "spin_on_each_atom": {"HSE06": 0.131, "DD-PBE0": 0.131, "r²SCAN": 0.129, "PBEsol": 0.121}, "spin_in_its_sphere_in_HSE06": {"s": 0.007, "p": 0.024, "d": 0.056, "f": 0.004}, "isotropic_a_MHz": {"HSE06": -30.5, "DD-PBE0": -30.7, "r²SCAN": -29.3, "PBEsol": -32.4}, "axial_b_MHz": {"HSE06": -3.23, "DD-PBE0": -3.28, "r²SCAN": -3.54, "PBEsol": -2.88}, "principal_values_in_HSE06_MHz": [-37.0, -27.7, -26.9], "axis_of_b_in_HSE06": "-0.38 0.73 0.57"}, {"nucleus": "¹⁷O", "count": 1, "place_Å": "-1.05 -1.71 -2.82", "from_the_nearest_atom_with_the_most_spin_Å": 4.66, "neighbours": "4 Y at 2.21 to 2.30 Å", "spin_on_each_atom": {"HSE06": 0.069, "DD-PBE0": 0.07, "r²SCAN": 0.068, "PBEsol": 0.061}, "spin_in_its_sphere_in_HSE06": {"s": 0.002, "p": 0.014}, "isotropic_a_MHz": {"HSE06": -14.6, "DD-PBE0": -14.9, "r²SCAN": -16.5, "PBEsol": -12.8}, "core's_part_of_a_in_HSE06_MHz": 2.29, "axial_b_MHz": {"HSE06": -3.53, "DD-PBE0": -3.61, "r²SCAN": -3.93, "PBEsol": -2.9}, "principal_values_in_HSE06_MHz": [-21.6, -11.2, -10.9], "axis_of_b_in_HSE06": "0.26 0.31 0.91", "quadrupole_coupling_eQVzz/h_MHz": {"HSE06": 1.05, "DD-PBE0": 1.07, "r²SCAN": 1.1, "PBEsol": 1.01}, "η_in_HSE06": 0.9}, {"nucleus": "⁸⁹Y", "count": 1, "place_Å": "-2.36 -2.60 1.07", "from_the_nearest_atom_with_the_most_spin_Å": 3.89, "neighbours": "6 O at 2.28 to 2.33 Å", "spin_on_each_atom": {"HSE06": 0.09, "DD-PBE0": 0.089, "r²SCAN": 0.091, "PBEsol": 0.092}, "spin_in_its_sphere_in_HSE06": {"s": 0.005, "p": 0.009, "d": 0.044, "f": 0.002}, "isotropic_a_MHz": {"HSE06": -19.0, "DD-PBE0": -18.8, "r²SCAN": -17.6, "PBEsol": -25.7}, "axial_b_MHz": {"HSE06": -1.11, "DD-PBE0": -1.13, "r²SCAN": -1.1, "PBEsol": -1.05}, "principal_values_in_HSE06_MHz": [-21.2, -17.9, -17.8], "axis_of_b_in_HSE06": "0.60 0.57 -0.56"}, {"nucleus": "¹⁷O", "count": 1, "place_Å": "-0.88 -1.26 2.24", "from_the_nearest_atom_with_the_most_spin_Å": 2.19, "neighbours": "4 Y at 2.19 to 2.33 Å", "spin_on_each_atom": {"HSE06": 0.048, "DD-PBE0": 0.049, "r²SCAN": 0.048, "PBEsol": 0.044}, "spin_in_its_sphere_in_HSE06": {"s": 0.002, "p": 0.008}, "isotropic_a_MHz": {"HSE06": -14.0, "DD-PBE0": -14.2, "r²SCAN": -15.6, "PBEsol": -13.9}, "core's_part_of_a_in_HSE06_MHz": 1.28, "axial_b_MHz": {"HSE06": -2.22, "DD-PBE0": -2.29, "r²SCAN": -2.56, "PBEsol": -1.71}, "principal_values_in_HSE06_MHz": [-18.4, -11.9, -11.7], "axis_of_b_in_HSE06": "-0.04 0.03 1.00", "quadrupole_coupling_eQVzz/h_MHz": {"HSE06": -0.84, "DD-PBE0": -0.86, "r²SCAN": -0.91, "PBEsol": -0.8}, "η_in_HSE06": 0.51}, {"nucleus": "¹⁷O", "count": 1, "place_Å": "-3.51 -1.14 -0.26", "from_the_nearest_atom_with_the_most_spin_Å": 4.23, "neighbours": "4 Y at 2.22 to 2.33 Å", "spin_on_each_atom": {"HSE06": 0.043, "DD-PBE0": 0.043, "r²SCAN": 0.043, "PBEsol": 0.039}, "spin_in_its_sphere_in_HSE06": {"s": 0.001, "p": 0.008}, "isotropic_a_MHz": {"HSE06": -11.8, "DD-PBE0": -12.0, "r²SCAN": -13.3, "PBEsol": -11.6}, "core's_part_of_a_in_HSE06_MHz": 1.32, "axial_b_MHz": {"HSE06": -2.15, "DD-PBE0": -2.21, "r²SCAN": -2.5, "PBEsol": -1.68}, "principal_values_in_HSE06_MHz": [-16.1, -9.72, -9.56], "axis_of_b_in_HSE06": "0.99 0.08 0.08", "quadrupole_coupling_eQVzz/h_MHz": {"HSE06": -0.66, "DD-PBE0": -0.67, "r²SCAN": -0.71, "PBEsol": -0.61}, "η_in_HSE06": 0.7}], "agreement_between_methods": {"about": "Each is against HSE06. The overlap is 1 − Σ|s − s′|/Σ(|s| + |s′|) over all atoms, and is 1 where their spins are the same. The counts and the mean are over the shells above that have a principal value of 5 MHz or more in HSE06, and the mean is of the changes' sizes, in the principal value whose axis lies nearest to that of HSE06's largest. DD-PBE0 has nearly HSE06's share of exact exchange in this host, so their agreement is little test.", "DD-PBE0": {"overlap_of_the_atoms'_spins": 0.99, "shells_with_the_same_sign_of_a": "8 of 8", "same_strongest_shell": true, "mean_change_in_the_largest_principal_value_percent": 2}, "r²SCAN": {"overlap_of_the_atoms'_spins": 0.98, "shells_with_the_same_sign_of_a": "8 of 8", "same_strongest_shell": true, "mean_change_in_the_largest_principal_value_percent": 7}, "PBEsol": {"overlap_of_the_atoms'_spins": 0.93, "shells_with_the_same_sign_of_a": "8 of 8", "same_strongest_shell": true, "mean_change_in_the_largest_principal_value_percent": 9}}, "host_crystal": {"space_group": "Ia-3", "primitive_cell_Å": ["5.3045 5.3045 5.3045", "5.3045 -5.3045 -5.3045", "-5.3045 5.3045 -5.3045"], "supercell_matrix": [[-1, 1, 0], [0, -1, 1], [1, 2, 1]], "nearest_image_Å": 15}, "run_times": ["a rough start in PBEsol or PBEsol+U, an HSE06 relaxation, and the couplings in HSE06 and then in the three other methods, in VASP (160 atoms): 6,807 s on 32 vCPUs (Intel Xeon)."]}